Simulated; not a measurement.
{"material": "amorphous SrTiO₃", "defect": "interstitial F", "method": "These results are calculated by density functional theory, in the hybrid HSE06 unless a key names another functional. The film is modelled by 6 periodic cells, with no surface, which were chosen from 8 for a low energy and a wide gap. First the learned potential PET-MAD-S 1.6 quenched them from the melt at about 60 K/ps, with springs to keep hot anions from pairing. r²SCAN then aged each by keeping whichever of over 100 local disturbances lowered it, and r²SCAN+rVV10 relaxed it to zero stress. Plain r²SCAN then relaxed its atoms once more. Each site is a random hollow of a cell. The film only relaxes about the defect, and isn't melted or annealed with it, so an impurity that was there during growth may be bonded otherwise. The search can move the defect by a bond or more, and to another place at each charge. Our plane-wave PAW DFT code relaxed each charge at fixed volume and spin, first in r²SCAN (500 eV) from distorted starts and from the neighbouring charges' structures, and then in HSE06 (450 eV) from the best of those, at Γ. Spin–orbit coupling and zero-point motion are left out. Charged cells have Kumagai and Oba's correction, and vertical levels that of Gake et al., both in our own code, with the film's dielectric constants from perturbation theory in r²SCAN, at Γ in one to three of its cells.", "known_error": "In our tests, mostly on vacancies, H and main-group guests in oxides and nitrides, a site's thermodynamic level in HSE06 moved by 0.05 eV in VASP at the same structures (root mean square), by 0.2 in a cell four times as large, and by 0.2 with 60% more starts, which moved a mean of six sites by 0.1. Most hardly moved, and a few by 1 eV or more. Those starts moved HSE06's vertical levels by 0.4 eV, and formation energies in both HSE06 and r²SCAN by 0.2, apart from two sites in Si₃N₄. Where we compared them, HSE06's gaps of such cells lay from about 1.5 eV under measured ones (SiO₂ and AlN) to about 1 over (Nb₂O₅), so whether a level near an edge is in a real film's gap isn't settled.", "check_against_measurements": "In HSE06, eleven vertical levels in amorphous oxides were 0.9 eV from measured absorption, photoemission and detrapping energies (root mean square), which misses our bar of 0.6, though an absorption also has the attraction that these leave out. The error in a change was 1.2 eV, against 2.1 for predicting none. HSE06's thermodynamic levels in two silicate glasses failed against redox potentials in melts: under 80% of pairs were in order, and changes were worse than predicting none. A melt compensates each charge and these cells don't, and the errors follow the defect's charge, by about 1 eV for each unit.", "definitions": "A level is the Fermi level at which two relaxed charges are equal in energy, whatever barrier lies between them. A vertical level keeps the atoms of its first charge, and has no attraction between electron and hole. Each method's edges are its own highest filled and lowest empty levels of the same cell with nothing added. They can be tail states, and they and the film's own traps can lie on the miscoordinated atoms that a fast quench leaves. U is the level at which a charge gains an electron less that at which it loses one. It is given only at sites where every carrier is on or beside the defect, so its mean needn't be the difference of the mean levels. A carrier counts as spread if under about half of it lies in a sphere of 15 atoms' volume. So small a cell can't hold a shallow, hydrogen-like state. A state with no unpaired electron is spin-restricted. Each method has its own state of each charge, which is the lowest that it found, except that one with a spread carrier has to be 0.7 eV lower to count, and one with a carrier trapped elsewhere 0.5 eV. Charges that weren't tried can be lower, as the film itself can trap further carriers. A bond is any contact within 0.45 Å of the covalent radii's sum that no third atom bridges at over 80°. Formation energies have the Fermi level at the method's own valence edge, and exchange atoms with F₂ molecules. They leave out what the glass itself gained, where undoing the defect shows a gain. An atom's spin or share is that in its Voronoi cell.", "charges_tried": ["0", "−1"], "site": "3 of 6", "place_angstrom": [2.92, 9.6, 7.41], "the_host_cells_atoms_by_number_of_bonds_in_r2scan": {"O": {"3": 5, "4": 50, "5": 7, "6": 1}, "Sr": {"6": 7, "7": 8, "8": 5, "9": 1}, "Ti": {"4": 3, "5": 11, "6": 7}}, "structure_before_relaxing_made_from_the_r2scan_host": {"lattice_angstrom": [[11.276, 0.061, 0.362], [0.058, 11.04, -0.125], [0.376, -0.13, 12.025]], "positions_angstrom": {"O1": [2.14, 9.88, 2.9], "O2": [3.63, 4.56, 11.23], "O3": [3.22, 4.97, 8.41], "O4": [2.1, 11.0, 0.43], "O5": [11.29, 9.67, 11.74], "O6": [5.73, 1.64, 10.66], "O7": [7.1, 1.14, 0.83], "O8": [6.98, 6.11, 3.68], "O9": [2.59, 9.4, 5.46], "O10": [4.28, 10.55, 9.58], "O11": [4.63, 5.08, 3.17], "O12": [5.54, 3.71, 0.81], "O13": [1.53, 6.75, 10.02], "O14": [5.35, 9.68, 12.7], "O15": [8.97, 7.04, 8.96], "O16": [0.37, 9.31, 8.55], "O17": [8.07, 4.92, 1.52], "O18": [10.39, 0.98, 8.86], "O19": [9.94, 7.05, 2.75], "O20": [-0.15, 11.78, 5.2], "O21": [0.63, 2.52, 0.6], "O22": [6.67, 8.73, 8.62], "O23": [0.37, 2.01, 3.26], "O24": [2.42, 8.28, 0.55], "O25": [10.29, 5.78, 11.93], "O26": [4.2, 2.72, 5.02], "O27": [6.93, 2.51, 6.36], "O28": [7.71, 4.92, 7.4], "O29": [10.54, 0.25, 1.98], "O30": [6.43, 3.23, 3.22], "O31": [10.13, 1.13, 11.49], "O32": [0.64, 5.27, 1.4], "O33": [10.93, 3.56, 9.68], "O34": [10.04, 6.41, 5.45], "O35": [6.11, 11.62, 7.82], "O36": [1.06, 6.45, 7.1], "O37": [7.2, 9.19, 2.48], "O38": [3.29, 2.39, 9.82], "O39": [5.06, 2.98, 8.04], "O40": [6.09, 7.84, 5.69], "O41": [0.86, 4.46, 4.18], "O42": [3.58, 0.94, 7.33], "O43": [8.44, 3.21, 11.34], "O44": [5.76, 6.49, 1.13], "O45": [10.09, 4.33, 3.09], "O46": [8.73, 1.11, 3.95], "O47": [5.36, 5.22, 5.94], "O48": [4.18, 8.35, 2.67], "O49": [6.08, 4.64, 9.6], "O50": [1.18, 0.4, 10.26], "O51": [10.3, 9.67, 4.11], "O52": [8.26, 2.51, 8.84], "O53": [4.23, 1.44, 2.59], "O54": [9.02, 9.31, 6.89], "O55": [5.28, 0.24, 5.3], "O56": [1.52, 2.73, 6.12], "O57": [1.11, 7.37, 3.73], "O58": [2.7, 3.57, 2.29], "O59": [9.91, 3.28, 6.23], "O60": [3.58, 7.83, 8.31], "O61": [3.52, 6.88, 4.87], "O62": [9.04, 9.82, 9.95], "O63": [7.53, 8.25, 11.92], "Sr64": [7.97, 4.18, 5.0], "Sr65": [3.69, 2.02, 12.33], "Sr66": [10.15, 5.21, 7.72], "Sr67": [8.67, 10.24, 0.58], "Sr68": [9.08, 2.47, 1.73], "Sr69": [6.44, 10.2, 10.55], "Sr70": [2.88, 4.71, 5.82], "Sr71": [5.87, 6.55, 7.92], "Sr72": [1.45, 1.84, 8.29], "Sr73": [8.78, 0.91, 6.92], "Sr74": [6.44, 11.49, 3.05], "Sr75": [0.22, 8.78, 1.76], "Sr76": [10.63, 7.65, 10.56], "Sr77": [1.16, 4.5, 11.0], "Sr78": [7.72, 5.71, 11.25], "Sr79": [2.66, 0.68, 4.68], "Sr80": [0.17, 8.72, 6.07], "Sr81": [8.3, 8.18, 4.55], "Sr82": [3.26, 5.99, 1.32], "Sr83": [2.47, 9.2, 10.27], "Sr84": [4.75, 9.56, 6.96], "Ti85": [6.33, 5.07, 2.27], "Ti86": [11.11, 6.03, 4.12], "Ti87": [11.38, 2.72, 5.44], "Ti88": [0.38, 0.63, 0.08], "Ti89": [5.36, 6.47, 4.74], "Ti90": [2.29, 6.6, 8.41], "Ti91": [4.55, 3.09, 3.28], "Ti92": [6.87, 2.4, 11.86], "Ti93": [0.91, 3.57, 2.28], "Ti94": [6.06, 8.39, 1.34], "Ti95": [9.81, 5.61, 1.68], "Ti96": [2.75, 8.32, 4.05], "Ti97": [10.36, 0.39, 3.93], "Ti98": [4.26, 4.02, 9.63], "Ti99": [9.67, 2.36, 10.08], "Ti100": [4.56, 1.1, 8.98], "Ti101": [6.92, 3.5, 8.09], "Ti102": [8.45, 8.73, 8.5], "Ti103": [3.23, 9.59, 1.41], "Ti104": [5.26, 1.64, 6.4], "Ti105": [10.87, 10.64, 9.9], "F106": [2.92, 9.6, 7.41]}}, "gap_in_hse06_ev": 4.63, "gap_in_r2scan_ev": 3.29, "levels": [{"charges": "0/−1", "above_valence_edge_in_hse06_ev": 1.22, "below_conduction_edge_in_hse06_ev": 3.41, "above_valence_edge_in_r2scan_ev": 0.46, "notes_on_hse06": ["Here a carrier lies mainly on the film's atoms beyond the defect's first neighbours at charge 0, in a trap that the film has anyway or that the defect made."]}], "states_in_hse06": [{"charge": "0", "unpaired_electrons": 1, "carriers": "some trapped elsewhere in the film", "lowest_of_the_charges_tried_at_fermi_levels": "below 1.22 eV", "formation_energy_in_hse06_ev": -1.69, "formation_energy_in_r2scan_ev": -2.04, "bonds_of_the_added_F": "Ti at 1.96, Sr at 2.50, Sr at 2.56 Å", "atoms_with_most_spin": [{"atom": "O3", "spin": 0.71, "from_the_added_atom_angstrom": 3.8, "bonds": "Ti at 1.97, Sr at 2.60, Sr at 2.65, Sr at 2.75 Å"}, {"atom": "O60", "spin": 0.28, "from_the_added_atom_angstrom": 2.6, "bonds": "Ti at 1.90, Ti at 1.96, Sr at 2.53, Sr at 2.69 Å"}], "other_minima": [{"uncorrected_energy_over_this_in_hse06_ev": 0.12, "unpaired_electrons": 1}, {"uncorrected_energy_over_this_in_hse06_ev": 0.62, "unpaired_electrons": 1, "carriers": "on or beside the defect"}], "unpaired_electrons_tried_in_either_method": [1], "starts": {"HSE06": 3, "r²SCAN": 19}, "largest_force_ev_per_angstrom": 0.024, "relaxed_positions_of_atoms_that_moved_over_0.15_angstrom": {"O2": [3.62, 4.67, 11.13], "O3": [1.87, 4.55, 8.41], "O33": [10.76, 3.63, 9.75], "O36": [0.86, 6.75, 7.25], "O47": [5.49, 5.2, 5.86], "O56": [1.59, 2.59, 6.02], "O60": [3.82, 5.49, 8.32], "Sr70": [3.02, 4.58, 5.92], "Sr71": [6.09, 6.49, 7.83], "Sr72": [1.45, 1.99, 8.31], "Sr80": [0.17, 8.92, 6.08], "Ti90": [2.15, 6.5, 8.41], "F106": [3.34, 8.05, 8.27]}}, {"charge": "−1", "unpaired_electrons": 0, "lowest_of_the_charges_tried_at_fermi_levels": "above 1.22 eV", "formation_energy_in_hse06_ev": -0.47, "formation_energy_in_r2scan_ev": -1.58, "correction_included_in_hse06_ev": 0.03, "bonds_of_the_added_F": "Ti at 2.07, Sr at 2.46, Sr at 2.50 Å", "unpaired_electrons_tried_in_either_method": [0], "starts": {"HSE06": 1, "r²SCAN": 10}, "largest_force_ev_per_angstrom": 0.024, "relaxed_positions_of_atoms_that_moved_over_0.15_angstrom": {"O3": [1.55, 4.64, 8.25], "O12": [5.41, 3.65, 0.91], "O16": [0.44, 9.58, 8.55], "O25": [10.33, 6.02, 11.94], "O26": [4.34, 2.69, 4.93], "O28": [7.83, 4.79, 7.48], "O33": [10.6, 3.67, 9.89], "O36": [0.71, 7.01, 7.43], "O38": [3.31, 2.53, 9.73], "O43": [8.29, 3.19, 11.43], "O47": [5.56, 5.2, 5.87], "O50": [1.17, 0.57, 10.33], "O52": [8.11, 2.33, 8.93], "O56": [1.65, 2.55, 5.97], "O60": [3.93, 5.59, 8.4], "Sr66": [10.3, 5.23, 7.76], "Sr70": [3.16, 4.49, 6.06], "Sr71": [6.15, 6.5, 7.86], "Sr72": [1.36, 2.13, 8.3], "Sr76": [10.75, 7.71, 10.3], "Sr80": [0.2, 9.01, 6.11], "Ti90": [2.08, 6.38, 8.4], "Ti98": [4.34, 4.23, 9.55], "Ti99": [9.51, 2.36, 10.18], "F106": [3.26, 8.07, 8.23]}}]}